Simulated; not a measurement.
{"formula": "LaCo12O19", "space_group": "P6_3/mmc", "property": "a calculation that gave no result", "of": {"calculation": "relaxation and ground state"}, "method": {"name": "r²SCAN+U (U = 2.3 eV on Co)", "program": "dft"}, "structure": {"cell": {"a": 5.628, "c": 21.645}, "sites": [["La", "2c", "1/3", "2/3", 0.25], ["Co", "2a", 0, 0, 0], ["Co", "2b", 0, 0, 0.25], ["Co", "4f", "1/3", "2/3", 0.5273], ["Co", "4f", "1/3", "2/3", 0.6909], ["Co", "12k", 0.1661, 0.3322, 0.1078], ["O", "4e", 0, 0, 0.1541], ["O", "4f", "1/3", "2/3", 0.0614], ["O", "6h", 0.812, 0.624, 0.25], ["O", "12k", 0.1487, 0.2974, 0.5558], ["O", "12k", 0.4913, 0.9826, 0.1536]], "relaxed_in": null, "starting_structure": "a guess, made by putting other elements into another crystal's structure, and relaxing or resizing it with learned potentials"}, "notes_on_the_results": {"notes": ["It was stopped before it finished."]}, "run_times": {"relaxation_and_ground_state": ["The learned potential PET-OMat, first guess at the structure, which DFT may not use (64 atoms): 16 s on 4 vCPUs (AMD EPYC).", "r²SCAN+U single point, 26 runs (spin-polarised): from 22 s (64 atoms, 16 k-points) to 27 min (64 atoms, 72 k-points, light settings) on 16 vCPUs, summing to 6.3 h.", "r²SCAN+U single point, with its SCF unconverged, 7 runs (64 atoms, spin-polarised): from 21 min (32 k-points) to 65 min (72 k-points, light settings) on 16 vCPUs, summing to 5.0 h.", "r²SCAN+U single point, with its SCF unconverged (128 atoms, 36 k-points, spin-polarised, light settings): 55 min on 32 vCPUs (Intel Xeon).", "r²SCAN+U search for the lowest filling of the orbitals, 2 runs (64 atoms, 9 k-points, spin-polarised, light settings): 14 to 40 min each on 16 vCPUs.", "r²SCAN+U single point, 10 runs (spin-polarised): from 10 min (64 atoms, 16 k-points) to 3.5 h (128 atoms, 36 k-points, light settings) on 32 vCPUs (Intel Xeon), summing to 12 h.", "r²SCAN+U single point, 8 runs (64 atoms): from 27 s (72 k-points, light settings) to 35 min (72 k-points, spin-polarised, light settings) on 16 vCPUs, summing to 1.7 h.", "r²SCAN+U relaxation, 8 runs (64 atoms, spin-polarised): from 3.1 min (98 k-points, 5 steps) to 63 min (98 k-points, 19 steps) on 16 vCPUs, summing to 2.8 h.", "r²SCAN+U relaxation, with its SCF unconverged, 2 runs (128 atoms, 36 k-points, spin-polarised): 71 min to 1.9 h each on 32 vCPUs (AMD EPYC).", "r²SCAN+U relaxation, with its SCF unconverged, 2 runs (64 atoms, spin-polarised): 83 min (70 k-points) and 2.4 h (60 k-points, 4 steps) on 16 vCPUs (AMD EPYC).", "r²SCAN+U relaxation, out of memory (128 atoms, 36 k-points, spin-polarised): 28 s on 32 vCPUs (AMD EPYC).", "Together these used 843 vCPU-hours."]}}